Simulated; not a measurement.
{"property": "capture of carriers at a defect's level", "host": "4H-SiC", "formula": "SiC", "space_group": "P6_3mc", "defect": "Cu on a site of Si", "symbol": "Cu_Si", "level": "(+1/0)", "lies_on": "the hexagonal site of Si", "series": ["Capture at the levels of Cu_Si in 4H-SiC", "Capture at the (+1/0) level of Cu_Si in 4H-SiC, alone and with a neighbouring defect", "Capture at the (+1/0) level of defects on a site of Si in 4H-SiC", "Capture at the (+1/0) level of Cu on a group-IV site, in several hosts"], "method": "Every value is calculated by DFT, and not measured, in our plane-wave PAW DFT code. Each is under its method's name: the screened hybrid HSE06; DD-r²SCAN, which is r²SCAN with a share of 1/ε∞ = 0.151 of unscreened exact exchange; the middle-range hybrid HISS; or plain r²SCAN, whose gap is too narrow. The cell has 160 sites, on r²SCAN's lattice, with a shifted 2×2×2 k-mesh and smooth cutoffs centred on 390 eV (HSE06 and HISS) and 450 eV (DD-r²SCAN and r²SCAN). Each charge's start came from a search of many sites, shapes and spins in r²SCAN and HSE06. HSE06 relaxed those starts. To find two states that a downhill path joins, one charge's structure is then given the other charge and relaxed. Each method relaxed both states at those spins, and followed each along the line through the minima, with closed shells kept unpolarised. Lower electronic states were searched for at both minima's structures, and not at the other points. The points take a looser SCF tolerance than the default, which moved a test's energy by under 0.2 meV. Where the carrier leaves its orbital on the defect, the difference of the two curves is extended as a straight line. Levels have Kumagai and Oba's correction (Phys. Rev. B 89, 195205), and count from that method's own band edges. The ions beyond the cell are added, as a second vibration that a point charge displaces, to the relaxation energies, Huang–Rhys factors, light, barriers and cross-sections. Cross-sections follow Alkauskas, Yan and Van de Walle (Phys. Rev. B 90, 075202), on each method's anharmonic curves. All take HSE06's electron–phonon coupling with the bands within 26 meV of the edge, uncorrected for the cell's charge, and a point charge's Sommerfeld factor at HSE06's harmonic mean mass. That analysis is by our own code. There is no spin–orbit coupling, dispersion term, vibrational entropy or narrowing of the gap by vibrations.", "lab_check": {"result": "This kind missed most of the marks that were set before it was compared with measurements. Only its levels passed. The figures are HSE06's, mostly for Si, Ge and GaN, and no gate oxide or silicon nitride was checked.", "levels": "Passed in HSE06 and DD-r²SCAN, and missed in the other two. 55 of 57 were found, and missed by 0.13 eV on average (10% of the gap), and by up to 0.67. DD-r²SCAN's missed by 0.13, HISS's by 0.18 and r²SCAN's by 0.28. Differences within a host missed by 0.14 eV, which is 90% of their mean size, though those over 0.2 eV had the right sign in 93% of pairs. The only three in oxides (Ga₂O₃ and ZnO) were all about 0.4 eV too shallow (34 to 71% of their depth). HSE06's gaps of GaN and AlN are 8% too narrow, and the other hybrids' 5 to 16% too wide. Oxides' gaps may be further off.", "relaxation_energies": "Missed. 20 were too large by 0.17 eV on average (53% of the measured mean), as an offset and not a factor, and the other hybrids' were larger still. In GaN about 0.07 eV of that comes from how the measured ones are defined. Changes within a host were good to 28%, and those over 0.1 eV had the right sign in 96% of pairs. Ten phonon energies were 37% too low, largely as they leave out the ions beyond the cell.", "light": "Missed. All 16 energies were too low, by 0.45 eV on average (17%; DD-r²SCAN's missed by 12% and HISS's by 11%) and by up to 1.3 in ZnO, though changes over 0.2 eV within a host all had the right sign. Ten widths in GaN were within 11% on average, but their order was unreliable.", "cross_sections": "Missed badly. 30 of 44 got a value. The 16 that release under three times their relaxation energy were off by a median factor of 10, and by up to 10⁵. The other 14 were off by a median factor of about 6,000, and by up to 10¹⁰ or more, nearly all too low, as were all 7 at attractive centres.", "barriers": "Missed. The cross-sections' own had a value for only 11, which missed by 0.02 eV on average, or as much as their size. Of the 16 classical barriers on the curves, 8 were under 0.1 eV, and the rest were 0.12 to 2.3 eV. So a high barrier or a small cross-section here doesn't show that the real capture is slow."}, "known_error": "A random sample, of 69 levels of 25 defects, was repeated in HSE06 in a cell about twice as large, at one k-point. In gaps over 2 eV the levels moved by 0.3% of the gap on average, the relaxation energies by 1.5% of their mean and the barriers by 5% of theirs. In narrower gaps those were 1.3%, 7% and 27%, the last mostly in a few cases. Cross-sections typically moved under twofold, but at worst by over 10⁵ (in Ge). By the later, fuller set of those repeats, about one in nine distances between the minima, and one in seven Huang–Rhys factors, moved by 10% or more. Searching 26 crossings in all coordinates changed their barriers by about 20% of their mean, and lowered 5 by over 0.1 eV. In a small cell, VASP's HSE06 repeated 172 sums of the two relaxation energies to 0.3% of their mean in the wider gaps, and to 0.5% in the narrower. In one more it ended in another electronic state, and was 55% higher. A barrier that rests on an extended curve is rough. Searching 47 defects again, with three times the random moves, found a state that was over 0.1 eV lower at 5 of their 154 stable charges (3%), all in oxides.", "definitions": "Q is the mass-weighted distance along the straight line from the higher charge's minimum (x = 0) to the lower's (x = 1). A charge's relaxation energy is its energy at the other's structure above its own minimum. Its phonon energy is from the cell's curvature along Q about that minimum, and its Huang–Rhys factor counts the phonons in its relaxation. A barrier on the curves is the least classical energy at which the two states meet, with the carrier at its band's edge. Tunnelling or a crossing off the line can make a real activation energy far lower, and a repulsive centre's field adds to it. Marcus's is (released − λ)²/4λ, for the mean relaxation energy λ, where the two are within twofold. A capture is inverted if it releases more than the final charge's relaxation energy. Light's energies are vertical ones, between the level and that band's edge. They're given where they lie in the gap and both charges keep the carrier on the defect, and don't show that it glows. A width is at half height, for a Gaussian. It takes one vibration along the line for all those in the cell, and so is narrower than they would give wherever soft and stiff ones both take part. A cross-section is for direct capture by many phonons alone, into one final structure, and is the coefficient over √(3kT/m), with the density-of-states mass. It leaves out capture through excited or hydrogen-like states, other vibrations, Auger capture and light, so a real one can be far larger. The carrier is taken to be in its band, though many oxides trap holes by themselves. A host's atom between the sites, with an empty site beside it, has sometimes just swung aside by about 1 Å, with its bonds whole. A small v is a vacancy.", "notes_with_values_in_HSE06_unless_they_name_another_method": ["Some of these results are doubtful; see the notes after them."], "band_gap_eV": {"HSE06": 3.14, "DD-r²SCAN": 3.5, "HISS": 3.68, "r²SCAN": 2.61}, "level_above_valence_band_eV": {"HSE06": 0.08, "DD-r²SCAN": 0.18, "HISS": 0.16, "r²SCAN": -0.02}, "distance_between_the_minima_u½Å": {"HSE06": 0.58, "DD-r²SCAN": 0.55, "HISS": 0.67, "r²SCAN": 0.38}, "longest_move_of_an_atom_Å": {"HSE06": 0.04, "DD-r²SCAN": 0.03, "HISS": 0.05, "r²SCAN": 0.03}, "part_of_each_relaxation_energy_from_ions_beyond_the_cell_eV": 0.09, "states": [{"charge": 1, "net_spin_μB": 2, "structure_in_HSE06": "One Cu lies on a 4-fold site of Si, with 4 C at 2.00 to 2.03 Å.", "relaxation_is_a_rough_one_from_an_extended_curve_in": "r²SCAN", "relaxation_energy_eV": {"HSE06": 0.19, "DD-r²SCAN": 0.19, "HISS": 0.23, "r²SCAN": 0.13}, "phonon_energy_meV": {"HSE06": 50, "DD-r²SCAN": 52, "HISS": 50, "r²SCAN": 51}, "Huang_Rhys_factor": {"HSE06": 2.8, "DD-r²SCAN": 2.6, "HISS": 3.5, "r²SCAN": 1.6}}, {"charge": 0, "net_spin_μB": 3, "structure_in_HSE06": "One Cu lies on a 4-fold site of Si, with 4 C at 2.01 to 2.02 Å.", "relaxation_energy_eV": {"HSE06": 0.2, "DD-r²SCAN": 0.2, "HISS": 0.24, "r²SCAN": 0.15}, "phonon_energy_meV": {"HSE06": 54, "DD-r²SCAN": 56, "HISS": 53, "r²SCAN": 59}, "Huang_Rhys_factor": {"HSE06": 2.9, "DD-r²SCAN": 2.8, "HISS": 3.6, "r²SCAN": 1.7}}], "electron_capture": {"reaction": "Cu_Si(+1) + e⁻ → Cu_Si(0)", "centre": "attractive", "energy_released_eV": {"HSE06": 3.06, "DD-r²SCAN": 3.32, "HISS": 3.52, "r²SCAN": 2.62}, "barrier_on_the_curves_eV": {"HSE06": "over 2.5", "DD-r²SCAN": "over 2.5", "HISS": "over 2.5", "r²SCAN": "over 2.5"}, "Marcus's_barrier_eV": {"HSE06": "over 2.5", "DD-r²SCAN": "over 2.5", "HISS": "over 2.5", "r²SCAN": "over 2.5"}, "emitted_light_eV": {"HSE06": 2.86, "DD-r²SCAN": 3.12, "HISS": 3.28, "r²SCAN": 2.48}, "its_width_at_0_K_eV": {"HSE06": 0.31, "DD-r²SCAN": 0.31, "HISS": 0.32, "r²SCAN": 0.28}, "doubts_on_the_cross_section": "In HSE06 the capture releases over three times its relaxation energy, where one vibration gives far too little, and other routes usually take over. An attractive centre often captures much faster through its hydrogen-like states.", "direct_multiphonon_cross_section_at_300_K_cm²": {"HSE06": "under 1e-24", "DD-r²SCAN": "under 1e-24", "HISS": "under 1e-24", "r²SCAN": "under 1e-24"}, "in_HSE06": {"coupling_eV_per_u½Å": 0.0069, "coupling_taken_at": "Cu_Si(+1)", "Sommerfeld_factor_at_300_K": 9.5}}, "hole_capture": {"reaction": "Cu_Si(0) + h⁺ → Cu_Si(+1)", "centre": "neutral", "energy_released_eV": {"HSE06": 0.08, "DD-r²SCAN": 0.18, "HISS": 0.16, "r²SCAN": -0.02}, "barrier_on_the_curves_eV": {"HSE06": 0.02, "DD-r²SCAN": 0.0, "HISS": 0.0, "r²SCAN": 0.04}, "Marcus's_barrier_eV": {"HSE06": 0.02, "DD-r²SCAN": 0.0, "HISS": 0.01, "r²SCAN": 0.04}, "absorbed_light_that_frees_the_carrier_eV": {"HSE06": 0.28, "DD-r²SCAN": 0.39, "HISS": 0.4, "r²SCAN": 0.13}, "direct_multiphonon_cross_section_at_300_K_cm²": {"HSE06": 1.1e-14, "DD-r²SCAN": 1.8e-14, "HISS": 2.1e-14, "r²SCAN": 1.7e-15}, "its_range_among_the_hybrids_in_decades": 0.3, "in_HSE06": {"coupling_eV_per_u½Å": 0.1, "coupling_taken_at": "Cu_Si(+1)", "Sommerfeld_factor_at_300_K": 1.0, "coefficient_at_300_K_cm³_per_s": 1e-07, "cross_section_cm²": {"150 K": 1.7e-14, "450 K": 8.1e-15}, "its_activation_energy_near_300_K_eV": -0.02}}, "agreement_between_methods": {"the_level_lies": {"in the gap's lower half": "HSE06, DD-r²SCAN and HISS", "outside the gap": "r²SCAN"}, "the_lower_barrier_on_the_curves_is": {"the hole's": "HSE06, DD-r²SCAN, HISS and r²SCAN"}, "the_electron's_capture_is": {"inverted": "HSE06, DD-r²SCAN, HISS and r²SCAN"}, "the_hole's_capture_is": {"not inverted": "HSE06, DD-r²SCAN, HISS and r²SCAN"}, "range_of_λ_among_the_hybrids_as_percent_of_its_mean": 18}, "atoms_in_HSE06": {"orbital_that_takes_the_carrier": "By Löwdin's projections at x = 0.5 and one k-point, which can make like atoms differ, it has 37% on C4 (mostly p), 13% on Cu1 (mostly d), 6% on C1 (mostly p) and 5% on C2 (mostly p), and 10% on the half of the atoms that is furthest from the defect.", "bonds_and_near_distances_that_change_most_Å_from_+1_to_0": ["Si1–C1 1.894 → 1.862", "Si2–C2 1.893 → 1.862", "C4–Si3 1.892 → 1.862", "Si4–C4 1.891 → 1.862", "Si5–C4 1.891 → 1.866", "C4–Cu1 2.026 → 2.011"], "columns": "atom | place at x = 0, in Å from the defect's middle | move to x = 1, in Å | moments at x = 0 and 1, in μB | Bader charges likewise", "nearest_atoms": ["Cu1 | 0.00 0.00 0.00 | -0.03 -0.02 -0.01 | 0.44 0.73 | 0.62 0.63", "C1 | -0.06 1.87 -0.69 | 0.03 0.01 0.01 | 0.30 0.32 | -2.29 -2.37", "C2 | 1.59 -0.98 -0.69 | 0.02 0.02 0.01 | 0.30 0.32 | -2.29 -2.37", "C3 | -0.04 -0.02 2.01 | 0.01 0.01 0.00 | 0.32 0.32 | -2.30 -2.36", "C4 | -1.65 -0.95 -0.68 | -0.02 -0.01 0.00 | -0.01 0.32 | -2.14 -2.37", "Si1 | 1.52 2.65 0.01 | 0.00 0.01 -0.01 | 0.02 0.04 | 2.84 2.86", "Si2 | 3.06 -0.01 0.01 | 0.00 -0.01 -0.01 | 0.02 0.04 | 2.84 2.86", "Si3 | -1.55 -2.71 0.02 | -0.02 0.01 -0.02 | 0.00 0.04 | 2.85 2.86", "Si4 | -3.12 0.01 0.02 | 0.00 -0.03 -0.02 | 0.00 0.04 | 2.85 2.86", "Si5 | -1.55 -0.90 -2.56 | -0.02 -0.01 0.03 | 0.01 0.04 | 2.86 2.87"]}, "curves_in_HSE06": {"columns": "x | Q in u½Å | the cell's energy in eV above its own minimum, of Cu_Si(+1) | of Cu_Si(0). Brackets mark a point that the curve leaves out, as one charge's electrons are changing their state there or before it, and a dash one that wasn't obtained.", "points": ["-5.11 | -2.97 | 2.592 | 3.969", "-3.72 | -2.16 | 1.394 | 2.427", "-2.42 | -1.41 | 0.597 | 1.302", "-1.17 | -0.68 | 0.140 | 0.533", "0.00 | 0.00 | 0.000 | 0.116", "0.25 | 0.15 | 0.006 | 0.065", "0.50 | 0.29 | 0.026 | 0.029", "0.75 | 0.44 | 0.058 | 0.007", "1.00 | 0.58 | 0.102 | 0.000", "2.09 | 1.22 | (0.345) | 0.143", "3.23 | 1.88 | – | 0.606", "4.37 | 2.54 | – | 1.406", "5.56 | 3.23 | – | 2.603"]}, "host_crystal": {"primitive_cell_Å": ["3.0779 0.0000 0.0000", "-1.5390 2.6655 0.0000", "0.0000 0.0000 10.0772"], "supercell_matrix": [[0, 4, 0], [2, -1, -1], [-5, -2, 0]], "nearest_image_Å": 12.3, "means_over_directions_in_r²SCAN": {"optical_permittivity": 6.64, "static_permittivity": 10.0, "mean_longitudinal_optical_phonon_meV": 121}, "masses_of_one_band_and_valley_in_HSE06": {"electron": {"density_of_states": 0.35, "harmonic_mean": 0.34}, "hole": {"density_of_states": 1.6, "harmonic_mean": 0.68}}}, "notes_on_the_results": {"notes_with_values_in_HSE06_unless_they_name_another_method": ["In the search for starts Cu_Si(+1) had another spin within 0.1 eV, so its spin is undecided.", "In r²SCAN the level lies outside the gap, so one of the two charges would give up its carrier to a band."]}, "run_times": ["HSE06 relaxation and search for lower electronic states in our DFT code, 3 runs (160 atoms): 23 to 30 s each on one H100.", "HSE06 in our DFT code: both charges' relaxations, the points of both curves, and the searches for lower electronic states (160 atoms): 204 s on one H100.", "HSE06 relaxation of the perfect supercell, and band edges in the primitive cell, in our DFT code (160 atoms): 12 s on one H200.", "HSE06 electron–phonon couplings with the band edges in our DFT code (160 atoms): 80 s on one H100.", "DD-r²SCAN in our DFT code: both charges' relaxations, the points of both curves, and the searches for lower electronic states (160 atoms): 275 s on one H100.", "DD-r²SCAN relaxation of the perfect supercell, and band edges in the primitive cell, in our DFT code (160 atoms): 13 s on one H200.", "HISS in our DFT code: both charges' relaxations, the points of both curves, and the searches for lower electronic states (160 atoms): 248 s on one H100.", "HISS relaxation of the perfect supercell, and band edges in the primitive cell, in our DFT code (160 atoms): 33 s on one H200.", "r²SCAN in our DFT code: both charges' relaxations, the points of both curves, and the searches for lower electronic states (160 atoms): 1,855 s on 32 vCPUs (AMD EPYC).", "r²SCAN relaxation of the perfect supercell, and band edges in the primitive cell, in our DFT code (160 atoms): 23 s on 32 vCPUs (AMD EPYC)."]}